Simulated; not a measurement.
{"formula": "Cu5Au2Ge", "space_group": "I4/mmm", "property": "orbital make-up of the electronic states", "method": {"name": "r²SCAN, with Löwdin's projections of the states", "program": "our DFT code", "known_error": "In our tests on 61 crystals, our DFT code and VASP agreed within 0.05 eV on a centre and 1 point on a share nine times in ten, but another choice of orbitals often changes a share by 10 to 60% of itself, and typically moves a centre by 0.1 eV, or by 0.3 for an early metal's d and 0.7 for a metal's p."}, "notes": ["Our DFT code projects the states on free atoms' orbitals, made orthogonal by Löwdin's method, and our own script averages over energy, so counts and shares are approximate.", "A shell's centre is the mean energy of the middle 80% of its filled states, over all its element's atoms, and its marks are the means around their 10% and 90% points. Its count includes its share of the bonds, so a formally empty shell has one too.", "Energies are from the Fermi level, and states are counted down to −12 eV, or −17 for Ge 4s and Ge 4p. A shell may have gaps between its marks, so its centre is a mean and needn't be a level. Weight in a distant band can pull a mark far out, and the centre too.", "Densities of states are of both spins, and are converged to about 5%, except beside narrow peaks and in dips. Those at the Fermi level are averaged over about 0.1 eV, so beside a steep edge they take in its tail.", "These states are calculated without spin–orbit coupling, which would split Au 5d."], "caution": "Some of these results are doubtful; see the notes after them.", "values": {"filled_shells": {"Cu 3d": {"electrons_per_atom": 9.8, "centre_eV": -3.09, "lower_mark_eV": -4.7, "upper_mark_eV": -2.1}, "Au 5d": {"electrons_per_atom": 9.7, "centre_eV": -4.76, "lower_mark_eV": -6.4, "upper_mark_eV": -2.4}, "Ge 4s": {"electrons_per_atom": 1.6, "centre_eV": -9.25, "lower_mark_eV": -11.4, "upper_mark_eV": -1.8}, "Ge 4p": {"electrons_per_atom": 3.5, "centre_eV": -4.31, "lower_mark_eV": -7.3, "upper_mark_eV": -0.7}}, "states_at_the_fermi_level_per_eV_per_atom": 0.29, "mean_states_per_eV_per_atom_in_ranges_from_the_fermi_level": {"−1.5 to 0 eV": 0.37, "−0.3 to 0 eV": 0.3, "0 to 0.3 eV": 0.26, "0 to 1.5 eV": 0.23}, "shares_at_the_fermi_level_percent": {"Cu 3d": 24, "Ge 4p": 22, "Au 5d": 8, "Ge 4s": 4, "the rest": 42}, "states_at_the_fermi_level_per_eV_per_atom_of_its_element": {"Cu 3d": 0.11, "Au 5d": 0.089, "Ge 4s": 0.083, "Ge 4p": 0.51}}, "structure": {"cell": {"a": 4.121, "c": 12.691}, "sites": [["Cu", "2a", 0, 0, 0], ["Cu", "8g", 0, 0.5, 0.1122], ["Au", "4e", 0, 0, 0.2458], ["Ge", "2b", 0, 0, 0.5]], "relaxed_in": "r²SCAN", "starting_structure": "a calculated one from the Alexandria database"}, "ground_state": {"method": "r²SCAN", "program": "our DFT code", "energy_above_hull_meV_per_atom": 39, "magnetic_order": "none"}, "notes_on_the_results": {"notes": ["Within 1.5 eV of the Fermi level the density of states, per eV and atom and averaged over about 0.1 eV, is highest (0.46) at −1.45 eV. Within 1.5 eV of the Fermi level it is lowest (0.16) at the upper end of that range.", "The rest of the states lies in shells that aren't named, such as most elements' outer s, or in no orbital, as between the atoms. At the Fermi level it is so large that the named shells are a poor description. Most metals' empty p shells aren't projected on, so their neighbours' counts and shares take in part of that weight."]}, "run_times": {"this_property": ["Our DFT code, r²SCAN single point with density of states (8 atoms, 9×9×9 k-mesh, 17×17×17 k-mesh for the density of states): 19 s on 16 vCPUs (AMD EPYC)."]}}